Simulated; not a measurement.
{"formula": "TbRuGe", "space_group": "Pnma", "property": "Mössbauer parameters", "of": {"nucleus": "99Ru"}, "method": {"name": "r²SCAN", "program": "our DFT code", "known_error": "In our tests its isomer shifts missed 11 measured ones by 0.06 mm/s on average, of a range of 1.9."}, "notes": ["The parameters are for atoms at rest. Velocities are for the γ ray of 89.4 keV. The coupling is eQVzz, for the excited level's tabulated quadrupole moment Q of +231 mb (Stone, IAEA, INDC(NDS)-0833, 2021).", "The isomer shift is against Ru metal, from the density at the nucleus by a straight line that is fitted to the measured shifts of 11 sites. Four of those are complex ions, which we calculated in salts of our own choice. We haven't compared this nucleus's calculated couplings with measured ones. Any hyperfine field from the 4f moments of Tb is left out.", "The remaining notes are on the crystal's structure and ground state.", "A real form can lie above another if it is made at high pressure or temperature. DFT can also misrank two forms, as r²SCAN puts rutile above anatase, and hcp Co above bcc.", "Tb is calculated as trivalent, with its 4f electrons held in the core, so their moment and levels are left out. Its PAW file is pslibrary's, regenerated with an added f projector that was set by agreement with VASP."], "caution": "The crystal's structure or ground state is in some doubt; see the notes after the results.", "values": {"sites": {"Ru": {"isomer_shift_mm_per_s": -0.37, "quadrupole_coupling_mm_per_s": 0.55, "Vzz_1e21_V_per_m2": 7.06, "asymmetry": 0.16, "Vzz_axis": "at 13° to its shortest bond (to Ge)"}}}, "structure": {"cell": {"a": 7.054, "b": 4.438, "c": 7.155}, "sites": [["Tb", "4c", 0.0178, 0.25, 0.1911], ["Ru", "4c", 0.3471, 0.25, 0.9354], ["Ge", "4c", 0.2002, 0.25, 0.6062]], "relaxed_in": "r²SCAN", "starting_structure": "a calculated one from the Materials Project"}, "ground_state": {"method": "r²SCAN", "program": "our DFT code", "energy_above_hull_meV_per_atom": 51, "magnetic_order_without_4f_moments": "none"}, "notes_on_the_results": {"notes": ["By Löwdin's projections, Ru's d orbitals hold 7.50 electrons, and dxy + dx²−y² − (dxz + dyz)/2 − dz² is +0.09, with z along the axis of Vzz. These counts move charge from anions to cations, so they compare only between sites with like neighbours, and to about 0.03 electron. A positive imbalance makes Vzz more positive, but uneven p orbitals, which aren't counted, often outweigh it.", "The remaining notes are on the crystal's structure and ground state.", "The crystal lies 51 meV per atom above another structure of this formula, one from Alexandria in space group I4/mmm."]}, "run_times": {"this_property": ["Our DFT code, r²SCAN single point with electric field gradients, 2 runs (12 atoms): 10 s (400 k-points) and 16 s (882 k-points) on 16 vCPUs (AMD EPYC).", "Our DFT code, r²SCAN single point (12 atoms, 400 k-points): 14 s on 16 vCPUs (AMD EPYC).", "Together these used 11 vCPU-minutes."]}}